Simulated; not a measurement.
{"material": "amorphous SiO₂/largely crystalline HfO₂ with an oxide layer of 50% Mg and 50% Th", "family": "dipole layers between amorphous silica and largely crystalline hafnia", "design": {"dopant": "Th", "codopant": "Mg", "share": 50}, "added_cations_1e14_per_cm2": {"Mg": 3.63, "Th": 3.63}, "method": "Learned potentials made this structure. NEP89 quenched the two films, and PET-MAD relaxed them, and then, with every mass set to 25 u, melted the middle of the stack at 5000 K, held it at 3200 K for 4.5 ps, cooled it to 1400 K in 9 ps and then to 100 K, and relaxed it. r²SCAN at 500 eV (PAW, Γ point, dipole correction) then relaxed it for up to 12 steps, towards 0.12 eV/Å. Atoms tagged 0 stayed where the potentials put them, and those tagged 2 moved as one body. The undoped stacks' and crystalline oxides' values were calculated beforehand in the DFT code, with the same PAW files. A threshold shift is the vacuum step of a blank, which is the same stack with a layer of HfO₂, less this stack's.", "check_against_measurements": "This method missed its check: for six elements, differences between mean shifts were 0.32 V off, where 0.25 was allowed and predicting no change gives 0.44. That supports a large change's direction, and not its size. The other quantities are unchecked. No measured shift was compared for Th.", "limits": "There is no silicon channel, gate metal or fixed charge, and the layer was put at the interface by hand. The potentials have no explicit long-range electrostatics. PET-MAD's energies favour large dipoles more than r²SCAN's do, so it probably exaggerates differences between layers. The slab's free faces can set its gap. The melt's height is fixed by an assumed volume for each oxide, which the added thickness mostly repeats.", "note": "This is one small glass. Its step scatters from glass to glass by 0.6 to 1.2 V, depending on the layer, so only the mean of many is a prediction. A state's shares are as the DFT code divides it among the atoms, and another division would give other shares.", "zero_of_the_shifts": "The blank only adds HfO₂ to HfO₂, which should shift nothing, yet its vacuum step lies 0.26 ± 0.05 V from that of the stack with no layer, for an unknown cause. So the zero of these shifts is unsure by about that much, and those from the blank were mostly more negative than the measured ones.", "threshold_shift_of_all_cells_V": {"mean": -0.279, "standard_error": 0.066, "cells": 128, "mean_from_the_stack_with_no_layer": -0.014}, "r2SCAN": {"vacuum_step_hafnia_less_silica_eV": -2.14, "slab_gap_eV": 3.945, "highest_filled_state_shares": {"O": 0.91, "Si": 0.01, "Hf": 0.01, "Th": 0.06, "Mg": 0.01}, "lowest_empty_state_shares": {"O": 0.4, "Si": 0.0, "Hf": 0.6, "Th": 0.0, "Mg": 0.0}, "threshold_shift_V": 0.235, "largest_force_left_eV_per_angstrom": 0.108, "dopants": {"Mg": {"effective_coordination_number": 4.52, "oxygen_bond_angstrom": 2.06, "share_of_its_oxygens_on_Si": 0.38, "share_of_its_oxygens_on_Hf": 0.5}, "Th": {"effective_coordination_number": 5.5, "oxygen_bond_angstrom": 2.318, "share_of_its_oxygens_on_Si": 0.52, "share_of_its_oxygens_on_Hf": 0.43}}, "Si_O_Si_bridges": 41, "oxygens_on_one_Si": 14, "O_O_bonds": 0}, "structure_from_the_learned_potentials": {"cell_angstrom": [10.5, 10.5, 29.0], "elements": "O O O O O Si O Si O O O O Si O Si O Si O Si O O O O Si O Si Si Si O Si O O O Si O Si Si O Si Si O O Si O O Si O Si O O O O O O O Si Si O O O O Si O O O O O O Si O O Si O Hf O O O O Hf Hf O O Hf O O Hf O O Hf O Hf O O O O O Hf O Hf O O O O O O O Hf O O O Hf Hf Hf O O Hf O Hf Hf O O O Hf Hf Hf O O O O O O Hf Hf Hf O O Hf O O O O O O Hf Th O O Th Mg O Mg O O Th Th Mg O O O O O O Mg O", "tags": "00010111010101100110000000010110111000000010110111001100010111111011110112222121121122112121222212112222122121122112121222111122211211121111121211111111111111111111", "positions_angstrom": [[1.98, 3.914, 8.12], [7.871, 2.614, 8.238], [5.545, 5.747, 6.742], [3.541, 4.982, 10.663], [4.013, 0.08, 6.162], [1.722, 1.879, 12.245], [4.804, 2.589, 10.81], [2.114, 7.459, 13.074], [9.98, 6.447, 5.36], [7.696, 0.61, 12.229], [4.756, 4.007, 8.509], [6.976, 1.958, 17.938], [0.583, 4.335, 8.849], [9.534, 7.454, 13.498], [4.216, 8.843, 11.487], [0.914, 9.46, 9.099], [7.845, 2.907, 6.623], [1.994, 7.797, 14.689], [2.067, 10.472, 9.741], [8.814, 4.104, 6.101], [8.344, 1.584, 5.787], [6.611, 7.559, 8.419], [1.002, 4.284, 5.706], [5.262, 9.753, 6.778], [1.362, 9.98, 6.585], [8.335, 0.04, 6.31], [10.143, 5.045, 6.2], [10.027, 8.755, 12.632], [5.351, 8.254, 6.154], [3.783, 3.157, 16.478], [0.678, 1.911, 13.554], [2.798, 0.661, 8.413], [8.013, 5.617, 12.378], [8.327, 6.351, 13.794], [1.821, 3.433, 11.867], [9.176, 7.733, 5.998], [5.084, 4.227, 6.94], [10.095, 8.07, 7.295], [2.203, 3.553, 6.532], [0.196, 9.522, 7.65], [6.27, 3.27, 6.372], [4.989, 9.603, 8.365], [8.212, 10.367, 10.905], [9.394, 0.018, 7.565], [8.969, 1.002, 10.05], [4.802, 4.057, 10.14], [2.123, 1.965, 6.227], [2.078, 4.911, 11.325], [7.088, 7.245, 14.348], [6.138, 4.841, 10.665], [6.756, 10.362, 6.649], [8.835, 9.25, 5.381], [1.858, 5.904, 12.622], [5.12, 7.979, 10.465], [10.26, 2.956, 9.022], [2.582, 0.539, 6.814], [6.294, 7.138, 6.871], [3.097, 9.58, 10.582], [7.734, 7.048, 6.191], [2.444, 2.992, 15.58], [8.35, 3.492, 10.766], [7.283, 4.33, 11.702], [6.71, 3.374, 12.874], [3.588, 7.839, 12.581], [1.451, 1.023, 10.864], [10.331, 5.324, 7.803], [9.216, 9.146, 11.312], [0.924, 5.16, 10.2], [8.806, 2.519, 9.557], [7.08, 9.709, 9.961], [3.7, 4.014, 6.123], [5.975, 8.723, 9.33], [6.959, 4.696, 17.546], [1.613, 7.108, 22.112], [5.111, 0.425, 23.64], [10.363, 0.738, 21.814], [5.11, 3.232, 23.578], [0.24, 2.378, 17.674], [8.614, 1.858, 22.107], [5.119, 0.947, 18.284], [1.616, 2.092, 19.93], [1.611, 0.425, 23.635], [3.284, 3.814, 19.629], [10.36, 10.218, 18.02], [5.114, 8.485, 23.586], [5.114, 7.109, 22.117], [8.556, 10.25, 16.079], [6.461, 9.932, 17.782], [3.364, 9.773, 23.212], [8.762, 7.543, 16.459], [10.364, 9.775, 23.21], [9.034, 5.267, 14.805], [3.362, 0.739, 21.82], [8.613, 5.672, 23.637], [5.108, 5.671, 23.64], [6.867, 8.517, 21.635], [1.578, 0.846, 18.167], [10.362, 5.991, 21.818], [3.131, 8.798, 16.152], [4.928, 7.397, 19.9], [1.611, 5.671, 23.633], [3.362, 5.992, 21.817], [1.609, 3.232, 23.573], [6.862, 5.993, 21.825], [3.274, 2.557, 18.002], [3.356, 3.261, 21.623], [10.36, 4.521, 23.202], [4.989, 9.987, 19.841], [10.362, 8.512, 21.632], [8.489, 9.458, 19.635], [10.311, 3.266, 19.465], [3.359, 4.522, 23.204], [5.111, 1.857, 22.111], [8.738, 4.588, 19.371], [3.203, 5.582, 18.489], [6.864, 9.775, 23.216], [5.144, 2.126, 19.913], [1.611, 1.857, 22.104], [6.598, 8.751, 19.49], [1.616, 8.483, 23.581], [8.611, 3.233, 23.576], [10.358, 3.263, 21.619], [1.282, 6.199, 18.437], [5.213, 5.918, 17.96], [10.442, 8.885, 19.578], [4.444, 9.72, 15.097], [6.861, 3.266, 21.625], [6.863, 0.742, 21.826], [8.614, 8.484, 23.589], [1.7, 7.453, 20.046], [3.084, 1.351, 12.979], [6.861, 4.522, 23.209], [7.005, 3.436, 19.362], [3.351, 8.771, 19.527], [1.692, 9.998, 19.752], [8.617, 0.426, 23.637], [8.573, 5.988, 17.686], [0.007, 5.136, 17.221], [5.246, 4.585, 19.548], [1.344, 4.618, 19.755], [6.988, 7.078, 18.453], [3.371, 8.515, 21.63], [8.788, 2.466, 15.308], [8.614, 7.111, 22.117], [10.299, 8.954, 15.862], [9.944, 9.92, 13.76], [1.064, 8.412, 12.283], [5.47, 1.48, 12.683], [2.278, 1.212, 14.714], [4.469, 4.593, 16.527], [6.894, 2.313, 15.924], [1.69, 10.486, 16.081], [3.436, 10.208, 17.881], [6.559, 9.128, 15.486], [10.494, 3.632, 15.327], [8.63, 0.908, 14.023], [9.879, 7.058, 18.974], [4.57, 7.697, 17.038], [5.165, 9.874, 12.234], [4.906, 1.991, 16.268], [6.689, 0.767, 14.628], [8.672, 2.053, 19.945], [8.431, 0.456, 18.066], [1.655, 8.011, 17.515]]}, "structure_after_r2SCAN": {"cell_angstrom": [10.5, 10.5, 29.0], "elements": "O O O O O Si O Si O O O O Si O Si O Si O Si O O O O Si O Si Si Si O Si O O O Si O Si Si O Si Si O O Si O O Si O Si O O O O O O O Si Si O O O O Si O O O O O O Si O O Si O Hf O O O O Hf Hf O O Hf O O Hf O O Hf O Hf O O O O O Hf O Hf O O O O O O O Hf O O O Hf Hf Hf O O Hf O Hf Hf O O O Hf Hf Hf O O O O O O Hf Hf Hf O O Hf O O O O O O Hf Th O O Th Mg O Mg O O Th Th Mg O O O O O O Mg O", "tags": "00010111010101100110000000010110111000000010110111001100010111111011110112222121121122112121222212112222122121122112121222111122211211121111121211111111111111111111", "positions_angstrom": [[1.98, 3.914, 8.12], [7.871, 2.614, 8.238], [5.545, 5.747, 6.742], [3.486, 4.914, 10.694], [4.013, 0.08, 6.162], [1.608, 1.742, 12.166], [4.663, 2.506, 10.656], [1.907, 7.254, 12.949], [9.98, 6.447, 5.36], [7.635, 0.48, 12.158], [4.756, 4.007, 8.509], [6.656, 1.651, 17.597], [0.583, 4.335, 8.849], [9.248, 7.305, 13.449], [4.176, 8.712, 11.533], [0.914, 9.46, 9.099], [7.845, 2.907, 6.623], [1.704, 7.596, 14.531], [2.087, 10.438, 9.721], [8.814, 4.104, 6.101], [8.344, 1.584, 5.787], [6.611, 7.559, 8.419], [1.002, 4.284, 5.706], [5.262, 9.753, 6.778], [1.362, 9.98, 6.585], [8.335, 0.04, 6.31], [10.143, 5.045, 6.2], [9.828, 8.524, 12.475], [5.351, 8.254, 6.154], [3.426, 2.971, 16.229], [0.521, 1.69, 13.399], [2.798, 0.661, 8.413], [8.011, 5.358, 12.367], [7.997, 6.212, 13.741], [1.727, 3.29, 11.8], [9.176, 7.733, 5.998], [5.084, 4.227, 6.94], [10.095, 8.07, 7.295], [2.203, 3.553, 6.532], [0.196, 9.522, 7.65], [6.27, 3.27, 6.372], [4.989, 9.603, 8.365], [8.169, 10.282, 10.822], [9.394, 0.018, 7.565], [8.977, 0.903, 9.998], [4.734, 4.018, 10.113], [2.123, 1.965, 6.227], [2.014, 4.773, 11.315], [6.678, 7.094, 13.993], [6.084, 4.743, 10.66], [6.756, 10.362, 6.649], [8.835, 9.25, 5.381], [1.75, 5.67, 12.656], [5.059, 7.914, 10.442], [10.26, 2.956, 9.022], [2.582, 0.539, 6.814], [6.294, 7.138, 6.871], [3.183, 9.667, 10.649], [7.734, 7.048, 6.191], [2.136, 2.736, 15.284], [8.273, 3.296, 10.788], [7.192, 4.145, 11.678], [6.512, 3.223, 12.817], [3.365, 7.672, 12.452], [1.348, 0.938, 10.778], [10.331, 5.324, 7.803], [9.03, 8.935, 11.151], [0.885, 5.141, 10.211], [8.82, 2.439, 9.531], [6.919, 9.768, 9.956], [3.7, 4.014, 6.123], [5.915, 8.686, 9.322], [6.541, 4.307, 17.1], [1.24, 6.743, 21.77], [4.737, 0.06, 23.298], [9.989, 0.373, 21.472], [4.736, 2.867, 23.236], [-0.068, 2.166, 17.318], [8.24, 1.492, 21.765], [4.813, 0.615, 17.936], [1.227, 1.787, 19.62], [1.237, 0.06, 23.293], [2.838, 3.549, 19.336], [9.939, 10.004, 17.758], [4.741, 8.12, 23.244], [4.74, 6.744, 21.775], [8.228, 10.104, 15.654], [6.134, 9.609, 17.399], [2.99, 9.408, 22.87], [8.233, 7.493, 16.221], [9.991, 9.41, 22.868], [8.45, 5.218, 14.966], [2.989, 0.374, 21.478], [8.24, 5.307, 23.295], [4.734, 5.306, 23.298], [6.493, 8.152, 21.293], [1.196, 0.554, 17.91], [9.989, 5.626, 21.476], [2.727, 8.606, 16.017], [4.613, 7.007, 19.657], [1.238, 5.306, 23.291], [2.989, 5.627, 21.475], [1.236, 2.867, 23.231], [6.488, 5.628, 21.483], [2.845, 2.385, 17.705], [2.982, 2.896, 21.281], [9.986, 4.156, 22.86], [4.669, 9.604, 19.477], [9.989, 8.147, 21.29], [8.106, 9.081, 19.312], [9.903, 2.955, 19.132], [2.985, 4.157, 22.862], [4.738, 1.492, 21.769], [8.369, 4.244, 18.866], [2.799, 5.294, 18.242], [6.49, 9.41, 22.874], [4.829, 1.747, 19.57], [1.238, 1.492, 21.762], [6.254, 8.365, 19.095], [1.242, 8.118, 23.239], [8.238, 2.868, 23.234], [9.984, 2.898, 21.277], [0.878, 5.913, 18.124], [4.808, 5.613, 17.721], [10.08, 8.54, 19.227], [4.0, 9.614, 15.003], [6.487, 2.901, 21.283], [6.489, 0.377, 21.484], [8.241, 8.119, 23.247], [1.311, 7.123, 19.731], [2.998, 1.206, 12.846], [6.487, 4.157, 22.867], [6.641, 3.108, 19.0], [3.033, 8.416, 19.173], [1.332, 9.649, 19.433], [8.244, 0.061, 23.295], [8.174, 5.68, 17.101], [-0.276, 4.916, 16.81], [4.862, 4.228, 19.199], [0.897, 4.328, 19.436], [6.587, 6.667, 18.075], [2.998, 8.15, 21.288], [8.527, 2.35, 15.074], [8.24, 6.746, 21.775], [9.924, 8.702, 15.635], [9.825, 9.731, 13.54], [0.823, 8.076, 12.074], [5.354, 1.319, 12.392], [2.256, 0.858, 14.574], [4.029, 4.445, 16.189], [6.577, 2.419, 15.682], [1.316, 10.242, 15.854], [3.043, 10.04, 17.638], [6.206, 9.112, 14.93], [10.322, 3.341, 15.116], [8.463, 0.757, 13.92], [9.473, 6.734, 18.566], [3.935, 7.537, 17.222], [5.174, 9.52, 12.508], [4.561, 1.827, 16.049], [6.329, 0.793, 14.396], [8.295, 1.735, 19.621], [8.016, 0.126, 17.703], [1.148, 7.814, 17.27]]}, "run_times": ["melt and quench of 2 cells with the learned potential PET-MAD, 64 runs (164 atoms): 2,047 to 6,307 s each on 4 vCPUs (AMD EPYC, Intel Xeon).", "r²SCAN relaxation, 128 runs (164 atoms): 174 to 1,179 s each on 16 vCPUs (AMD EPYC, Intel Xeon).", "HSE06 single point, 4 runs (164 atoms): 700 to 747 s each on 16 vCPUs (AMD EPYC)."]}